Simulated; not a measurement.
{"formula": "Rh4Pt3Sn", "space_group": "C2/m", "property": "electric field gradients and quadrupole couplings", "method": {"name": "r²SCAN", "program": "dft", "known_error": "These runs use's own PAW data, which differ from the ground state's."}, "notes": ["The gradients are for atoms at rest. Vzz is the tensor's principal value of largest size. A site's number counts its element's sites in the structure's order.", "Spin–orbit coupling is left out, which can move the gradients at and beside Pt and Sn. In our tests it moved some heavy elements' by next to nothing, and Bi's in Bi₂Se₃ by over half."], "caution": "Some of these results are doubtful; see the notes after them.", "values": {"sites": {"Rh1": {"Vzz_1e21_V_per_m2": 1.72, "asymmetry": 0.99}, "Rh2": {"Vzz_1e21_V_per_m2": 1.14, "asymmetry": 0.27}, "Pt1": {"Vzz_1e21_V_per_m2": 3.65, "asymmetry": 0.82, "Vzz_axis": "at 30° to its shortest bond (to Rh)"}, "Pt2": {"Vzz_1e21_V_per_m2": -3.44, "asymmetry": 0.13, "Vzz_axis": "at 43° to its shortest bond (to Rh)"}, "Sn": {"Vzz_1e21_V_per_m2": -4.05, "asymmetry": 0.17}}}, "structure": {"cell": {"a": 8.666, "b": 3.947, "c": 7.884, "beta": 117.18}, "sites": [["Rh", "4i", 0.2489, 0, 0.3721], ["Rh", "4i", 0.2502, 0, 0.876], ["Pt", "2a", 0, 0, 0], ["Pt", "4i", 0.4999, 0, 0.7542], ["Sn", "2c", 0, 0, 0.5]], "relaxed_in": "r²SCAN", "starting_structure": "a calculated one from the Alexandria database"}, "ground_state": {"method": "r²SCAN", "program": "dft", "energy_above_hull_meV_per_atom": 69, "magnetic_order": "none"}, "notes_on_the_results": {"notes": ["By Löwdin's projections in the DFT code, Pt1's d orbitals hold 8.89 electrons, and dxy + dx²−y² − (dxz + dyz)/2 − dz² is +0.04, with z along the axis of Vzz; Pt2's d orbitals hold 8.92 electrons, and dxy + dx²−y² − (dxz + dyz)/2 − dz² is +0.01, with z along the axis of Vzz. These counts move charge from anions to cations, so they compare only between sites with like neighbours, and to about 0.03 electron. A positive imbalance makes Vzz more positive, but uneven p orbitals, which aren't counted, often outweigh it.", "The gradient at Pt1 and Pt2 is what is left of large parts that cancel.", "At Rh1, Rh2 and Sn, a coarser mesh of k-points may change the gradient by up to a quarter, or by 0.04 × 10²¹ V/m² where it is small.", "We haven't compared a gradient at Pt1 and Pt2 with measurement, so the known error doesn't cover it.", "Where the asymmetry is near 1, Vzz's sign and axis say little."]}, "run_times": {"this_property": ["r²SCAN single point with electric field gradients (8 atoms, 3,630 k-points): 76 s on 16 vCPUs (Intel Xeon).", "r²SCAN single point with electric field gradients on a coarser k-mesh as a check (8 atoms, 1,728 k-points): 2.8 min on 4 vCPUs (Intel Xeon).", "r²SCAN single point (8 atoms, 810 k-points): 19 s on 16 vCPUs (Intel Xeon).", "Together these used 36 vCPU-minutes."]}}